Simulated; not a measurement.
{"formula": "K2NdErSe4", "space_group": "P2/m", "property": "band gap", "method": {"name": "HSE06, without phonons or spin–orbit coupling", "program": "our DFT code", "known_error": "In our tests on six semiconductors with 4f electrons in the core, HSE06's gap was narrower than the measured one, mostly an edge of absorption, by 0.35 eV on average and by up to 0.6."}, "notes": ["Real 4f levels can lie within the gap, and absorb light below it.", "Coordinates of k are in the reciprocal axes of the conventional cell.", "The remaining notes are on the crystal's structure and ground state.", "Nd and Er are calculated as trivalent, with their 4f electrons held in the core, so those moments and levels are left out. Their PAW files are pslibrary's, regenerated with an added f projector that was set by agreement with VASP."], "structure": {"cell": {"a": 7.317, "b": 4.22, "c": 7.945, "beta": 107.85}, "sites": [["K", "1a", 0, 0, 0], ["K", "1e", 0.5, 0.5, 0], ["Nd", "1f", 0, 0.5, 0.5], ["Er", "1g", 0.5, 0, 0.5], ["Se", "2m", 0.2471, 0, 0.7122], ["Se", "2n", 0.2732, 0.5, 0.2924]], "relaxed_in": "r²SCAN+rVV10", "starting_structure": "a calculated one from the Alexandria database"}, "values": {"band_gap_eV": 2.63, "gap_type": "direct", "valence_top_at": "Γ", "conduction_bottom_at": "Γ", "least_direct_gap_eV": 2.63}, "ground_state": {"method": "r²SCAN+rVV10", "program": "our DFT code", "energy_above_hull_meV_per_atom": 7, "band_gap_eV": 2.16, "magnetic_order_without_4f_moments": "none"}, "notes_on_the_results": {"notes": ["The conduction bands are as low at the zone-boundary point k = (0.5, 0.5, −0.5), to within 0.01 eV."]}, "run_times": {"this_property": ["Our DFT code, HSE06 single point with band energies (8 atoms, 48 k-points, bands at 3 k-points): 2.7 min on 16 vCPUs (Intel Xeon)."]}}